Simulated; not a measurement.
{"formula": "Mg(VO)2(PO4)2", "space_group": "P2_1/c", "property": "lattice thermal conductivity", "of": {"temperature_K": 600}, "method": {"name": "the phonons' Boltzmann equation with three-phonon, four-phonon and isotope scattering but none by spins, and wave-like tunnelling between branches, on forces from r²SCAN+U", "program": "The DFT code, phono3py 4.13 and FourPhonon 1.3, with our own scripts for the force constants", "known_error": "In our test of r²SCAN near 300 K on 44 crystals that are bonded in three dimensions, it lay typically 13% above single crystals' measured values and 50% above polycrystals', and one in ten was off by a factor of 2. None of those was a metal or a magnet, or held hydrogen."}, "notes": ["The crystal is taken as perfectly ordered, and any mixing of its elements on one kind of site, as in a solid solution, would usually lower the conductivity, and greatly if their masses differ widely.", "The conductivity is a mean over directions, for the perfect lattice as it is at 0 K, whether or not that survives to this temperature.", "The force constants were fitted to the forces in 70 randomly displaced supercells, with Born charges found by perturbation theory with PBEsol+U, on the crystal as relaxed in that, with a U of 2.4 eV on V.", "The forces are those of the antiferromagnetic state that was calculated, at 0 K. Heat that the spins carry is left out, and so is their scattering of phonons. That scattering would lower the lattice's part, above all where the spins are disordered. In our test at 300 K, MnF₂, MnO and MnTe, and NiO and Fe₂O₃ with a U, came out at 0.7 to 1.4 times their measured conductivities, but Cr₂O₃ at 3.4 times.", "The strongest bonds set the cubic forces' share, which says little of a loosely held atom.", "The carriers' medians are weighted by the heat that each mode carries, and that of the free path needn't be the product of the other two. These medians follow whichever modes still carry the heat, so more scattering can raise them.", "Branches are counted from the lowest at each wavevector.", "The phonons' mesh has 175 wavevectors, and a listed mode's share of the heat is that of all its equivalent wavevectors together. The modes nearest Γ also stand for the longer waves that the mesh misses, so their shares, and those of the lowest frequencies, depend on the mesh.", "Tunnelling between branches is in the conductivity, and is left out of the shares of the heat and of the medians.", "An element's sites are numbered in the order in which the structure lists them.", "The heat capacity and the diffusivity too are the vibrations' alone.", "Wavevectors q are in the reciprocal axes of the conventional cell.", "The remaining notes are on the crystal's structure and ground state.", "r²SCAN+U can choose the wrong magnetic order, or give one to a crystal that really has none.", "A U can give moments to a compound with one d electron that really has none, as it does the metal SrVO₃, and VO₂, whose ions really pair."], "structure": {"cell": {"a": 6.326, "b": 7.325, "c": 7.367, "beta": 90.28}, "sites": [["Mg", "2a", 0, 0, 0], ["V", "4e", 0.2588, 0.2197, 0.6702], ["P", "4e", 0.2503, 0.6211, 0.8741], ["O", "4e", 0.0582, 0.7489, 0.382], ["O", "4e", 0.2208, 0.0051, 0.2073], ["O", "4e", 0.2318, 0.1621, 0.8857], ["O", "4e", 0.2621, 0.508, 0.0471], ["O", "4e", 0.4438, 0.744, 0.8542]], "relaxed_in": "r²SCAN+U (U = 1 eV on V)", "starting_structure": "a guess, made by putting other elements into another crystal's structure, and relaxing or resizing it with learned potentials"}, "values": {"conductivity_W_per_m_K": 3.2, "conductivity_by_axis_W_per_m_K": {"a": 4.1, "b": 2.9, "c": 2.6}, "isotopically_pure_conductivity_W_per_m_K": 3.2, "conductivity_in_100_nm_grains_W_per_m_K": 2.7, "conductivity_by_axis_within_one_100_nm_grain_W_per_m_K": {"a": 3.3, "b": 2.5, "c": 2.3}, "frequency_below_which_heat_is_carried_in_100_nm_grains_cm-1": {"50%": 88, "90%": 393}, "percent_of_heat_by_the_lowest_three_branches_in_100_nm_grains": 62, "lattice_thermal_diffusivity_mm2_per_s": 1.0, "isochoric_heat_capacity_MJ_per_m3_K": 3.15, "heat_carriers": {"median_free_path_nm": 13, "median_speed_km_per_s": 3.7, "median_lifetime_ps": 3.2, "percent_of_heat_capacity_that_carries_half_the_heat": 0.53}, "frequency_below_which_heat_is_carried_cm-1": {"50%": 78, "90%": 325}, "percent_of_heat_by_frequency_cm-1": {"0 to 100": 67, "100 to 200": 17, "200 to 300": 6, "300 to 400": 3, "400 to 500": 2, "500 to 600": 0, "600 to 700": 1, "over 700": 5}, "percent_of_heat_by_branch": {"1": 21, "2": 31, "3": 17, "4": 2, "5": 1, "6": 1, "7 to 90": 26}, "modes_that_carry_the_most_heat": [{"branch": 2, "at": "q = (1/7, 0, 0)", "equivalent_wavevectors": 2, "frequency_cm-1": 34, "speed_km_per_s": 4.5, "lifetime_ps": 34, "percent_of_heat": 6.0}, {"branch": 3, "at": "q = (1/7, 0, 0)", "equivalent_wavevectors": 2, "frequency_cm-1": 67, "speed_km_per_s": 8.3, "lifetime_ps": 7.3, "percent_of_heat": 4.4}, {"branch": 1, "at": "q = (0, 0, 1/5)", "equivalent_wavevectors": 2, "frequency_cm-1": 36, "speed_km_per_s": 4.2, "lifetime_ps": 19, "percent_of_heat": 3.7}, {"branch": 2, "at": "q = (0, 1/5, 0)", "equivalent_wavevectors": 2, "frequency_cm-1": 41, "speed_km_per_s": 4.4, "lifetime_ps": 14, "percent_of_heat": 3.2}, {"branch": 1, "at": "q = (1/7, 0, 0)", "equivalent_wavevectors": 2, "frequency_cm-1": 28, "speed_km_per_s": 3.7, "lifetime_ps": 24, "percent_of_heat": 3.0}, {"branch": 2, "at": "q = (0, 1/5, 1/5)", "equivalent_wavevectors": 4, "frequency_cm-1": 51, "speed_km_per_s": 4.0, "lifetime_ps": 9.9, "percent_of_heat": 2.9}, {"branch": 3, "at": "q = (1/7, 1/5, 0)", "equivalent_wavevectors": 4, "frequency_cm-1": 88, "speed_km_per_s": 6.6, "lifetime_ps": 3.7, "percent_of_heat": 2.9}, {"branch": 2, "at": "q = (1/7, 1/5, 0)", "equivalent_wavevectors": 4, "frequency_cm-1": 53, "speed_km_per_s": 4.3, "lifetime_ps": 6.4, "percent_of_heat": 2.1}], "heat_capacity_weighted_anharmonic_linewidth_percent_of_frequency": 3.4, "cubic_forces_at_classical_thermal_displacements_percent_of_harmonic": 19, "four_phonon_percent_of_heat_carrying_phonons_scattering": 13, "tunnelling_percent_of_conductivity": 24}, "ground_state": {"method": "r²SCAN+U", "program": "dft", "energy_above_hull_meV_per_atom": 0, "magnetic_order": "antiferromagnetic"}, "notes_on_the_results": {"notes": ["The conductivity would be 13% higher without four-phonon scattering, and unchanged in the relaxation-time approximation.", "Our own correction for the longest sound waves, which phono3py's mesh samples poorly, gives 13% of the conductivity.", "The grains' walls are taken to scatter every phonon. The conductivity in grains includes 0.79 W/(m K) of tunnelling, which was calculated again with the walls' scattering added to the modes' widths. The values by axis within one grain include tunnelling.", "Tunnelling isn't calculated again for the mean values without four-phonon scattering and with one isotope of each element, but is held at 0.78 W/(m K).", "By the fitted force constants, the lowest optical mode at Γ is 108 cm⁻¹, with 94% of its kinetic energy on O (50% on O4 and 20% on O5); and the lowest mode of the waves that double the cell, at q = (1/2, 0, 0), is 77 cm⁻¹, moving the atoms mostly along c, with 46% of its kinetic energy on O (13% on O2 and 12% on O4), 30% on V and 15% on P. A mode can be low because its atoms are heavy, so these shares needn't show which atom is held most loosely.", "A separate calculation of its harmonic spectrum, by frozen waves, found no imaginary mode at its own wavevectors."]}, "run_times": {"this_property": ["Drawing of randomly displaced supercells: 3 s on 4 vCPUs (AMD EPYC).", "r²SCAN+U single point, 74 runs (spin-polarised): from 30 s (90 atoms, 6 k-points) to 8.6 min (150 atoms, 12 k-points) on 16 vCPUs, summing to 1.8 h.", "PBEsol+U single point, 2 runs (30 atoms, 36 k-points, spin-polarised): 28 to 57 s each on 4 vCPUs (Intel Xeon).", "PBEsol+U single point (30 atoms, 108 k-points, spin-polarised): 29 s on 16 vCPUs (AMD EPYC).", "PBEsol+U search for the lowest filling of the orbitals (30 atoms, 8 k-points, spin-polarised, light settings): 32 s on 4 vCPUs (Intel Xeon).", "PBEsol+U relaxation (30 atoms, 36 k-points, spin-polarised, 6 steps): 23 s on 16 vCPUs (AMD EPYC).", "PBEsol+U single point with band energies, 3 runs (30 atoms, 108 k-points, spin-polarised): from 40 s (bands at 51 k-points) to 59 s (bands at 15 k-points) on 16 vCPUs, summing to 2.6 min.", "PBEsol+U DFPT permittivity and Born charges with their ground state (30 atoms, 48 k-points, further k-points of its own for the field's response, spin-polarised): 79 s on 16 vCPUs (AMD EPYC).", "phono3py and FourPhonon, phonon Boltzmann transport with three-phonon scattering and randomly sampled four-phonon processes, after a fit of force constants to given forces (30 atoms, 175 three-phonon q-points): 13 min on 16 vCPUs (AMD EPYC).", "Together these used 33 vCPU-hours."]}}